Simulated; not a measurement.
{"formula": "Sc4MgSb5", "space_group": "Immm", "property": "optical response and colour of a metal", "method": {"name": "r²SCAN+rVV10", "program": "dft", "known_error": "In our tests on 21 metals, its reflectance near 633 nm missed the measured one by 4 percentage points in the median, but by 19 to 28 in copper, TiN and AuAl₂, and in an earlier test by 38 in VN."}, "notes": ["The spectrum is that of independent particles, without local fields or spin–orbit coupling. The free electrons' damping isn't calculated, but taken as 0.1 eV. The transitions between bands are smeared by 0.1 eV, and their lifetimes, which would smooth peaks and dips, are left out.", "A reflectance is a flat surface's at normal incidence, and the colour is that of its mirror reflection in daylight. They and ε are means over polarisations. The film is free-standing and has that mean ε, and the sunlight is AM1.5G. The sphere is far smaller than the wavelength, and a value for a range is a mean over photon energy.", "The lowest plasmon is taken as the first energy at which ε₁ rises through zero with an ε₂ under 2, or under 5 if that zero is sharp. The strongest peak of energy loss can lie far higher. Over 8 eV ε₁ often grazes zero, so the plasmon can be many eV wide, and another zero could have counted. Its energy hasn't been tested against measurement."], "structure": {"cell": {"a": 4.146, "b": 5.863, "c": 20.89}, "sites": [["Sc", "4i", 0, 0, 0.2004], ["Sc", "4i", 0, 0, 0.4011], ["Mg", "2a", 0, 0, 0], ["Sb", "2d", 0.5, 0, 0.5], ["Sb", "4j", 0.5, 0, 0.1028], ["Sb", "4j", 0.5, 0, 0.3004]], "relaxed_in": "r²SCAN+rVV10", "starting_structure": "a calculated one from the Alexandria database"}, "values": {"unscreened_plasma_energy_of_free_electrons_eV": 2.57, "least_unscreened_plasma_energy_over_polarisations_eV": 1.94, "polarisation_of_plasmon_and_onset": "along a", "lowest_plasmon_eV": 15.42, "interband_onset_eV": null, "reflectance_percent": {"450 nm": 46, "550 nm": 44, "633 nm": 44, "650 nm": 44}, "permittivity_at_633_nm": {"ε1": 8.0, "ε2": 15}, "interband_ε2": {"0.5 eV": 29, "0.75 eV": 15, "1 eV": 12, "1.25 eV": 15, "1.5 eV": 17, "2 eV": 15, "3 eV": 13, "5 eV": 8.1}, "colour_CIELAB": {"L*": 72, "a*": -1, "b*": -1, "C*": 1}, "sunlight_absorbed_by_an_opaque_piece_percent": 55, "daylight_through_a_10_nm_film_percent": 28, "width_of_hyperbolic_range_eV": 0.0, "absorption_of_a_small_sphere_in_water_um2_per_um3": {"400 to 700 nm": 13, "700 to 1350 nm": 5.4}, "mean_interband_ε2_from_800_to_2500_nm": 16}, "ground_state": {"method": "r²SCAN+rVV10", "program": "dft", "energy_above_hull_meV_per_atom": 59, "magnetic_order": "none"}, "notes_on_the_results": {"notes": ["The free electrons' plasma energy is 2.57 eV (3.1 along a, 2.5 along b and 1.9 along c). The plasmon is given for light polarised along a, where the crystal conducts best. That polarisation's ε₁ first rises through zero at 0.80 eV, but with an ε₂ of 11 that is too damped to count as a plasmon. The lowest zero that is sharp, or has little loss, is the plasmon at 15.42 eV.", "Up to 8 eV, the mean ε₂ of the transitions between bands has local peaks of 29 at 0.5 eV and 17 at 1.5 eV. For light polarised along a, the ε₂ of the transitions between bands is already over 1 at 0.3 eV, the lowest energy that is looked at, so no onset is given. A clear window, in which it stays under 1 just above the plasmon, is looked for only where the plasmon lies under 5 eV.", "The absorption of a small sphere of it in water has no strong, clear peak between 0.5 and 5 eV, but rises to 59 μm² per μm³ by 5 eV. The sphere's plasmon needs ε₁ near −3.5 and a small ε₂.", "From 0.3 eV, the lowest energy that is looked at, to 0.65 eV, ε₁ is negative for one polarisation and positive for another, and that is the widest of several such stretches. But to count as hyperbolic it has to be larger in size than ε₂ in both, and no such range is 0.05 eV wide. Within that stretch it comes nearest at 0.42 eV, where ε is −22 + 32i along a, −8.1 + 32i along b and 19 + 40i along c."]}, "run_times": {"this_property": ["r²SCAN+rVV10 single point with independent-particle optics (10 atoms, 288 k-points, 144-point k-mesh for the optics, 156 bands, k·p interpolation between the k-points): 46 s on 16 vCPUs (Intel Xeon)."]}}